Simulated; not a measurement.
{"subject": "Diffusion of one Ta adatom at a B step (with a triangular microfacet) of Ni(111)", "series": ["Adatoms at a B step (with a triangular microfacet) of Ni(111), in which the adatom changes", "Ta adatoms at a B step (with a triangular microfacet) of metals' close-packed faces, in which the substrate's metal changes"], "substrate": "The cell has Ni₉₆ and one adatom, in 10.05 × 11.79 Å at 90°, and is 24.6 Å high. It was cut from the fcc crystal (a = 3.554 Å in RPBE), with close-packed rows along x, and its lowest 48 atoms are held. The slab is the vicinal (3 3 2) face, whose straight steps have no kinks and lie only five or six rows apart. In RPBE the slab's moments of over 0.3 μB are all parallel. The clean slab was relaxed in each semilocal method, also from one random shake, which found nothing lower by over 0.02 eV. No other reconstruction was tried, whatever the real face does.", "method": {"RPBE": "Plane-wave PAW in the DFT code, with a cutoff of 420 eV (the middle of a smooth one), 3 × 3 k-points centred on Γ, Gaussian smearing of 0.15 eV extrapolated to zero, and a dipole correction. Spin is collinear, with a free moment. Each site and saddle is converged to 0.03 eV/Å on DFT's own forces, and each saddle's DFT curvature along its path is negative or nearly zero, unless a doubt says otherwise. Forces had an SCF tolerance of 1e-6 eV an atom, which is looser than the default. Each energy had the default, and the program's search for lower electronic states. In a magnetic slab that search keeps the order of the slab's moments.", "r²SCAN+rVV10": "Converged in the same way at its own lattice constant (-2.5%), with a cutoff of 510 eV. Its points began at RPBE's, and it had no search of its own for other sites or paths.", "search": "The learned potential PET-OMat-S v1.0.0, corrected to this case's 40 RPBE points, proposed the structures. From 17 unlike places it found 7 sites and traced 8 paths between sites, and 1 exchange with one surface atom, of which DFT followed the lowest if it came within about 0.6 eV of the hops. Every energy here is DFT's, but which sites a saddle joins, and the stability of each point in other directions, rest on that corrected potential.", "left_out": "The energies have no zero-point or thermal part, and no spin–orbit coupling. The cell is neutral, and the surface has no defects but those named."}, "known_errors": ["Against 5 measured barriers along steps, r²SCAN+rVV10's median error is 35% (0.27 eV), and against 10 measured Ehrlich–Schwoebel barriers it is 0.15 eV (120% of their mean size), with 0.68 eV the worst. PBEsol's are 39% and 136%, and RPBE's 30% and 98%. Always guessing the median measured value would err by 18% and 0.05 eV (44%), so both miss our marks. It was noticed afterwards that one measured descent probably counts from a trap at the step's brink. Counted so, r²SCAN+rVV10's median error falls to 0.10 eV (85%), which still misses. Real steps have kinks, at which descent can be easier. On flat faces, mostly of metals, r²SCAN+rVV10's barriers have a median error of 26% against 87 measurements, which misses our mark of 20%.", "Against 26 measured adsorption energies of metal atoms, nearly all on metals, r²SCAN+rVV10's median error is 26% (0.53 eV; always guessing the measured median gives 15%), and it binds too strongly in 21. That misses our mark of 10%.", "A harder search from other starts, begun on another potential, was made for 7 random cases of this sort (1 slower one had not ended, and may do worse). It changed none of 27 barriers by over 0.03 eV, and 1 more had a value in only one of the searches. Rearranged structures are only met by chance, and it met one over 0.1 eV below the usual search's lowest in none of those cases.", "In 4 random cases at steps, one more layer with a finer k-mesh and more vacuum changed barriers by a mean of 0.02 eV (4% of their mean size) and at most 0.05 eV, and adsorption energies by a mean of 0.01 eV (1% or less of their mean size) and at most 0.01 eV. It changed one case's Ehrlich–Schwoebel barriers by more, from +0.09 to -0.06 eV by a hop, and from -0.07 to -0.16 by exchange. Wider terraces weren't tried. "], "meanings": "An adsorption energy is from the clean slab and the free atom, and is negative where the atom binds. The terrace's hop runs along the step, between the first and second rows behind the edge's own. A barrier for descending counts from the lowest site at the brink, or from the terrace's if the brink has none. An Ehrlich–Schwoebel barrier is the descent's saddle less that of the terrace's hop. In an exchange the adatom takes the place of an atom of the edge, and pushes it out to the step's foot. Exchange on the terrace and along the foot isn't covered, though on some (100) faces it is the terrace's easier move.", "doubts": ["Some of these results are doubtful; see the notes after them."], "energies_eV": {"barrier for hopping on the terrace": {"RPBE": 0.105, "r²SCAN+rVV10": 0.128}, "barrier for hopping along the step's foot": {"RPBE": 0.351, "r²SCAN+rVV10": 0.351}, "barrier for descending by a hop": {"RPBE": 1.37, "r²SCAN+rVV10": 1.379}, "Ehrlich–Schwoebel barrier, by a hop": {"RPBE": 1.265}, "barrier for descending by exchange": {"r²SCAN+rVV10": 0.17}, "energy at the step's foot, from the terrace": {"RPBE": -1.152}, "adsorption energy at the step's foot": {"RPBE": -6.996, "r²SCAN+rVV10": -7.561}, "adsorption energy in the rearranged structure": {"RPBE": -7.417}}, "not_found": ["The barrier for descending by exchange isn't given in RPBE. Its saddle lies 0.09 eV above the lowest site, but it begins at another site, and in RPBE the lowest way to there that was traced takes about 0.11 eV."], "rates_per_second": {"about": "At 25, 100, 250 and 400 °C, for crossing one copy of that saddle from the site that its barrier counts from, by transition-state theory with no tunnelling or recrossing. Every method takes RPBE's prefactors, which treat the adatom alone, on a held slab, as a quantum harmonic oscillator. The prefactors haven't been checked against measurements, and an error of 0.1 eV in a barrier changes a rate 49-fold at 25 °C and 5.6-fold at 400 °C.", "hopping on the terrace": {"prefactor": "1.7e12, 1.7e12, 1.7e12, 1.7e12 (from vibrations of 1.5, 3.2 and 5.2 THz at the site, and 2.9 and 5.2 THz across the saddle)", "RPBE": "2.8e10, 6.4e10, 1.6e11, 2.7e11", "r²SCAN+rVV10": "1.1e10, 3.1e10, 9.8e10, 1.8e11"}, "hopping along the step's foot": {"prefactor": "1.6e12, 1.6e12, 1.6e12, 1.6e12 (from vibrations of 2.2, 3.1 and 4.4 THz at the site, and 4.2 and 4.4 THz across the saddle)", "RPBE": "1.9e6, 2.9e7, 6.7e8, 3.8e9", "r²SCAN+rVV10": "1.9e6, 2.9e7, 6.7e8, 3.8e9"}, "descending by a hop": {"prefactor": "1.4e12, 1.3e12, 1.3e12, 1.3e12 (from vibrations of 1.5, 3.2 and 5.2 THz at the site, and 4.2 and 4.4 THz across the saddle)", "RPBE": "9.4e-12, 4.2e-7, 8.5e-2, 7.5e1", "r²SCAN+rVV10": "6.6e-12, 3.2e-7, 7.0e-2, 6.4e1"}, "descending by exchange": {"prefactor": "1.7e12, 1.7e12, 1.7e12, 1.7e12 (assumed to be that for hopping on the terrace, so these rates may be tenfold off or more)", "r²SCAN+rVV10": "2.2e9, 8.5e9, 3.8e10, 8.9e10"}}, "sites_and_saddles_in_RPBE": {"terrace site": {"nearest_neighbours_A": "2 Ni at 2.23, 1 Ni at 2.40, 1 Ni at 2.67", "distance_beyond_the_edge's_row_A": -4.1, "height_over_the_edge's_row_A": 1.71, "most_displaced_atom_of_the_slab": "Ni, by 0.21 Å", "adatom's_Bader_charge_e": 0.83, "adatom's_Hirshfeld_moment_muB_along_the_top_layer's": -0.23, "change_in_the_work_function_eV": -0.67, "atoms_around_the_adatom_A": "Ta 0.00 0.00 0.00; Ni 1.43 0.08 -1.71; Ni -1.43 0.08 -1.71; Ni 0.00 2.12 -1.13; Ni 0.00 -1.95 -1.82; Ni 2.53 2.22 -1.26; Ni -2.53 2.22 -1.25; Ni 0.00 1.18 -3.53; Ni 2.54 -2.06 -2.00; Ni -2.54 -2.06 -2.00; Ni 3.82 0.11 -1.64; Ni -3.82 0.11 -1.64"}, "saddle on the terrace": {"energy_over_the_terrace_site_eV": 0.105, "nearest_neighbours_A": "2 Ni at 2.24, 1 Ni at 2.31", "distance_beyond_the_edge's_row_A": -2.95, "height_over_the_edge's_row_A": 1.76, "most_displaced_atom_of_the_slab": "Ni, by 0.13 Å", "adatom's_Bader_charge_e": 0.82, "adatom's_Hirshfeld_moment_muB_along_the_top_layer's": -0.27, "change_in_the_work_function_eV": -0.72, "adatom's_rough_share_of_the_motion_along_the_path": 0.63, "atoms_around_the_adatom_A": "Ta 0.00 0.00 0.00; Ni 1.15 1.20 -1.50; Ni -0.24 -1.12 -1.92; Ni -1.47 1.09 -1.40; Ni 2.27 -1.01 -1.80; Ni -0.20 3.22 -1.19; Ni -2.74 -1.03 -1.86; Ni 1.05 0.07 -3.78; Ni 1.05 -3.17 -2.26; Ni -1.46 0.07 -3.77; Ni 3.59 1.12 -1.52; Ni -0.20 2.22 -3.40; Ni -1.48 -3.18 -2.27; Ni 2.35 3.26 -1.22"}, "saddle of the descent by a hop": {"energy_over_the_terrace_site_eV": 1.37, "nearest_neighbours_A": "2 Ni at 2.16", "distance_beyond_the_edge's_row_A": 0.69, "height_over_the_edge's_row_A": 1.22, "most_displaced_atom_of_the_slab": "Ni, by 0.33 Å", "adatom's_Bader_charge_e": 0.74, "adatom's_Hirshfeld_moment_muB_along_the_top_layer's": -0.44, "change_in_the_work_function_eV": -0.6, "adatom's_rough_share_of_the_motion_along_the_path": 0.9, "atoms_around_the_adatom_A": "Ta 0.00 0.00 0.00; Ni -1.57 -0.50 -1.40; Ni 1.57 -0.50 -1.39; Ni 0.00 -2.40 -1.48; Ni 0.00 0.70 -2.87; Ni -2.57 -2.63 -1.62; Ni 2.57 -2.63 -1.62; Ni -1.25 -1.48 -3.54; Ni 1.25 -1.48 -3.54; Ni -2.55 0.76 -3.11; Ni 2.56 0.76 -3.11; Ni -3.86 -0.47 -1.31; Ni 3.86 -0.46 -1.31; Ni -1.25 2.85 -2.70; Ni 1.26 2.85 -2.71"}, "saddle of the descent by exchange, whose barrier isn't given": {"energy_over_the_terrace_site_eV": 0.09, "nearest_neighbours_A": "2 Ni at 2.24, 1 Ni at 2.31", "distance_beyond_the_edge's_row_A": -1.62, "height_over_the_edge's_row_A": 1.69, "most_displaced_atom_of_the_slab": "Ni, by 0.15 Å", "adatom's_Bader_charge_e": 0.8, "adatom's_Hirshfeld_moment_muB_along_the_top_layer's": -0.24, "change_in_the_work_function_eV": -0.7, "adatom's_rough_share_of_the_motion_along_the_path": 0.66, "atoms_around_the_adatom_A": "Ta 0.00 0.00 0.00; Ni 1.39 -0.25 -1.73; Ni -1.40 -0.25 -1.73; Ni 0.00 1.92 -1.28; Ni 0.00 -2.29 -1.94; Ni 2.50 1.88 -1.34; Ni -2.51 1.88 -1.34; Ni 0.00 0.91 -3.58; Ni 2.54 -2.36 -2.05; Ni -2.54 -2.36 -2.05; Ni 3.81 -0.21 -1.68; Ni -3.81 -0.21 -1.68"}, "site at the step's foot": {"energy_over_the_terrace_site_eV": -1.152, "nearest_neighbours_A": "1 Ni at 2.36, 2 Ni at 2.39, 2 Ni at 2.44", "distance_beyond_the_edge's_row_A": 2.17, "height_over_the_edge's_row_A": -0.07, "most_displaced_atom_of_the_slab": "Ni, by 0.10 Å", "adatom's_Bader_charge_e": 0.93, "adatom's_Hirshfeld_moment_muB_along_the_top_layer's": -0.28, "change_in_the_work_function_eV": -0.29, "atoms_around_the_adatom_A": "Ta 0.00 0.00 0.00; Ni 0.00 -0.99 -2.14; Ni -1.28 1.17 -1.65; Ni 1.28 1.17 -1.65; Ni -1.25 -2.08 -0.25; Ni 1.25 -2.08 -0.25; Ni -2.52 -0.95 -2.03; Ni 2.52 -0.95 -2.03; Ni 0.00 3.29 -1.31; Ni -1.26 0.08 -3.99; Ni 1.26 0.08 -3.99"}, "saddle along the step's foot": {"energy_over_the_terrace_site_eV": -0.801, "nearest_neighbours_A": "1 Ni at 2.26, 1 Ni at 2.27, 2 Ni at 2.42", "distance_beyond_the_edge's_row_A": 2.02, "height_over_the_edge's_row_A": -0.17, "most_displaced_atom_of_the_slab": "Ni, by 0.31 Å", "adatom's_Bader_charge_e": 0.91, "adatom's_Hirshfeld_moment_muB_along_the_top_layer's": -0.26, "change_in_the_work_function_eV": -0.27, "adatom's_rough_share_of_the_motion_along_the_path": 0.75, "atoms_around_the_adatom_A": "Ta 0.00 0.00 0.00; Ni 0.00 1.46 -1.72; Ni 0.00 -2.27 -0.02; Ni 1.26 -0.83 -1.89; Ni -1.26 -0.83 -1.89; Ni 2.47 -1.99 -0.13; Ni -2.47 -1.99 -0.13; Ni 2.49 1.28 -1.52; Ni -2.49 1.28 -1.52; Ni 0.00 -3.05 -2.37; Ni 1.28 3.45 -1.22; Ni -1.28 3.45 -1.22; Ni 0.00 0.20 -3.88"}, "rearranged structure": {"energy_over_the_terrace_site_eV": -1.573, "nearest_neighbours_A": "1 Ni at 2.46, 1 Ni at 2.47, 1 Ni at 2.49, 1 Ni at 2.51, 1 Ni at 2.54, 1 Ni at 2.56, 1 Ni at 2.58, 1 Ni at 2.59", "distance_beyond_the_edge's_row_A": 0.15, "height_over_the_edge's_row_A": 0.05, "most_displaced_atom_of_the_slab": "Ni, by 2.58 Å, with its neighbours 1 Ni at 2.41, 2 Ni at 2.46, 1 Ta at 2.47, 1 Ni at 2.49 Å", "adatom's_Bader_charge_e": 1.09, "adatom's_Hirshfeld_moment_muB_along_the_top_layer's": -0.3, "change_in_the_work_function_eV": -0.11, "atoms_around_the_adatom_A": "Ta 0.00 0.00 0.00; Ni -1.26 1.05 -1.83; Ni 1.40 2.01 0.32; Ni 0.01 -1.12 -2.23; Ni 1.29 1.04 -1.88; Ni -2.54 -0.13 -0.06; Ni 2.56 -0.13 -0.03; Ni 1.26 -2.22 -0.36; Ni -1.26 -2.23 -0.36; Ni 0.02 3.15 -1.40; Ni -2.50 -1.13 -2.24; Ni 2.53 -1.13 -2.25"}}, "clean_surface": {"work_function_eV": {"RPBE": 4.65, "r²SCAN+rVV10": 4.72}, "largest_Hirshfeld_moment_of_an_atom_muB": {"RPBE": 0.78, "r²SCAN+rVV10": 0.9}}, "free_atom": {"moment_muB": {"RPBE": 3.0, "r²SCAN+rVV10": 3.0}}, "notes_on_the_results": {"doubts": ["The search met a structure in which the atom has gone beneath the surface, or displaced or reacted with its atoms, and which is 0.42 eV lower in RPBE. So any barriers are those of a metastable adatom, and the barrier to that structure, which isn't given in RPBE, may be lower."]}, "run_times": ["r²SCAN+rVV10 relaxation of a bulk metal in the DFT code (1 atoms): 9 s on 8 vCPUs (AMD EPYC).", "r²SCAN+rVV10 relaxation of a clean slab (96 atoms): 1,199 s on 16 vCPUs (AMD EPYC).", "RPBE relaxation of a bulk metal in the DFT code (1 atoms): 8 s on 8 vCPUs (AMD EPYC).", "RPBE relaxation of a clean slab, 2 runs (96 atoms): 97 to 498 s each on 16 vCPUs (AMD EPYC).", "search for sites and paths on the learned potential PET-OMat-S v1.0.0 (97 atoms): 275 s on 8 vCPUs (AMD EPYC).", "RPBE single points that steer the search in the DFT code, 6 runs (97 atoms): 25 to 39 s each on one H100.", "search for sites and paths on the learned potential PET-OMat-S v1.0.0, corrected to the DFT points so far, 6 runs (97 atoms): 165 to 283 s each on 8 vCPUs (AMD EPYC, Intel Xeon).", "RPBE points that settle a minimum, and its search for lower states, in the DFT code, 5 runs (97 atoms): 34 to 46 s each on one H100.", "RPBE points that settle a saddle, and its search for lower states, in the DFT code, 6 runs (97 atoms): 46 to 58 s each on one H100.", "RPBE single point of a clean slab, with the search for lower states, in the DFT code (96 atoms): 333 s on 16 vCPUs (AMD EPYC).", "RPBE states of a free atom in the DFT code (1 atoms): 17 s on 8 vCPUs (AMD EPYC).", "RPBE single points for the adatom's vibrations in the DFT code, 5 runs (97 atoms): 34 to 48 s each on one H100.", "r²SCAN+rVV10 single point of a clean slab, with the search for lower states, in the DFT code (96 atoms): 935 s on 16 vCPUs (AMD EPYC).", "r²SCAN+rVV10 states of a free atom in the DFT code (1 atoms): 64 s on 8 vCPUs (AMD EPYC).", "r²SCAN+rVV10 points that settle a minimum, and its search for lower states, in the DFT code, 2 runs (97 atoms): 81 to 132 s each on one H100.", "r²SCAN+rVV10 points that settle a saddle, and its search for lower states, in the DFT code, 6 runs (97 atoms): 83 to 206 s each on one H100."]}